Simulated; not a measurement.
{"formula": "Sr2Cr3As2O2", "space_group": "I4/mmm", "property": "relaxed structure and formation energy", "method": {"name": "r²SCAN", "program": "dft", "known_error": "On magnetic metals in our tests, it missed measured formation enthalpies by 0.08 eV per atom and volumes by 2% on average. Its competing phases and elements may have used any of our builds. Put on one zero, their energies agreed within 0.13 meV per atom in nine of ten, but about one magnetic run in fifty ended in another state."}, "notes": ["The hull is built from a list of measured and predicted phases of these elements, in the same method. Most of those were relaxed by a learned potential and then loosely by DFT, which in a few left the potential's cell as it was.", "In our tests the cohesive energies of 22 transition metals missed by 0.4 eV per atom on average, and a compound carries its elements' errors in proportion.", "The states at the Fermi level are averaged over about 0.1 eV.", "A label such as Cr1 counts that element's sites, in the structure's order.", "Our list of phases has no other structure of this formula, so none was compared.", "r²SCAN can give a metal moments that are too large, or that the real one lacks, and can choose the wrong order.", "r²SCAN's large moments on Cr made several metals' volumes over 5% too large in our tests."], "values": {"formation_energy_eV_per_atom": -1.558, "energy_above_hull_meV_per_atom": 0, "cohesive_energy_eV_per_atom": 4.39, "band_gap_eV": 0.0, "states_at_fermi_level_per_eV_per_atom": 0.37, "unenhanced_sommerfeld_coefficient_mJ_per_K2_per_mol_of_atoms": 0.87, "density_g_per_cm3": 5.57, "volume_Å3_per_atom": 17.01, "magnetic_order": "antiferromagnetic", "kind_of_order_is_decided_in_this_method": true, "net_moment_μB_per_formula_unit": 0.0, "dimensions_of_bonding": 3, "is_polar": false, "nearest_neighbours_Å": {"Cr–O": 2.02, "Cr–As": 2.54, "Sr–O": 2.61}, "neighbours": {"Sr": "4 O at 2.61 Å and 4 As at 3.22 Å [SrO₄As₄ square antiprism]", "Cr1": "4 O at 2.02 Å and 2 As at 3.14 Å [CrO₄As₂ octahedron, uneven bonds]", "Cr2": "4 As at 2.54 Å and 4 Cr at 2.86 Å [CrAs₄ tetrahedron, angles 105 to 112°]", "As": "5 Cr (4 at 2.54 and 1 at 3.14 Å) and 4 Sr at 3.22 Å", "O": "2 Cr at 2.02 Å (180° apart) and 4 Sr at 2.61 Å"}, "shortest_distances_of_other_pairs_Å": {"Sr–Cr": 3.3, "Sr–Sr": 3.3}, "lowest_mixture_of_other_formulas": [{"formula": "SrCr2As2", "space_group": "I4/mmm", "share_of_atoms": 0.455, "formation_energy_eV_per_atom": -0.705, "structure_is_from": "the Materials Project"}, {"formula": "SrCr2O4", "space_group": "Pmmn", "share_of_atoms": 0.353, "formation_energy_eV_per_atom": -2.68, "structure_is_from": "the Materials Project"}, {"formula": "Sr4As2O", "space_group": "I4/mmm", "share_of_atoms": 0.141, "formation_energy_eV_per_atom": -1.853, "structure_is_from": "the Materials Project"}, {"formula": "Cr", "share_of_atoms": 0.051}], "energy_above_that_mixture_meV_per_atom": -28}, "structure": {"cell": {"a": 4.043, "c": 18.728}, "sites": [["Sr", "4e", 0, 0, 0.4118], ["Cr", "2a", 0, 0, 0], ["Cr", "4d", 0, 0.5, 0.25], ["As", "4e", 0, 0, 0.1678], ["O", "4c", 0, 0.5, 0]], "relaxed_in": "r²SCAN", "before_relaxation": {"source": "a calculated one from the Open Quantum Materials Database", "space_group": "I4/mmm", "cell": {"a": 4.177, "c": 18.903}, "sites": [["Sr", "4e", 0, 0, 0.4134], ["Cr", "2a", 0, 0, 0], ["Cr", "4d", 0, 0.5, 0.25], ["As", "4e", 0, 0, 0.1662], ["O", "4c", 0, 0.5, 0]]}}, "notes_on_the_results": {"notes": ["DFT reaches this structure both by itself and after a learned potential has taken the relaxation's first steps. No distortion of lower symmetry was looked for, except any that an order of spins or orbitals brings, so the crystal may be unstable against one.", "Through its 4 As and 4 O, Sr shares faces with 5 Sr and 4 Cr, edges with 4 Cr, and corners with 8 Sr and 8 Cr. Through its 2 As and 4 O, Cr1 shares faces with 8 Sr, and corners with 12 Cr (Cr–O/As–Cr 127 to 180°). Through its 4 As, Cr2 shares edges with 4 Sr and 4 Cr, and corners with 8 Sr and 8 Cr (Cr–As–Cr 105 to 127°).", "The formation energy is relative to fcc Sr (ferromagnetic in r²SCAN, unlike the real metal; the moments lower that metal by about 8 meV per Sr atom), antiferromagnetic bcc Cr, black As (not its usual form) and O₂ molecules.", "The relaxed crystal is itself among the listed phases, one from our own calculations."]}, "run_times": {"relaxation_and_ground_state": ["r²SCAN single point, 17 runs (9 atoms): from 6 s (64 k-points, spin-polarised) to 21 s (576 k-points, spin-polarised) on 4 vCPUs, summing to 3.5 min.", "r²SCAN single point, 18 runs (18 atoms, spin-polarised): from 7 s (196 k-points, light settings) to 24 s (288 k-points, light settings) on 16 vCPUs, summing to 4.3 min.", "r²SCAN relaxation, 6 runs (spin-polarised): from 9 s (9 atoms, 243 k-points, 4 steps) to 36 s (18 atoms, 128 k-points, 6 steps) on 16 vCPUs, summing to 2.4 min.", "r²SCAN relaxation (9 atoms, 100 k-points, spin-polarised, 5 steps): 12 s on 4 vCPUs (AMD EPYC).", "r²SCAN single point with band energies (18 atoms, 288 k-points, bands at 156 k-points, spin-polarised): 34 s on 16 vCPUs (AMD EPYC).", "Together these used 2.2 vCPU-hours."]}}